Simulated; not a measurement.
{"formula": "CsPbI3", "space_group": "Pnma", "property": "relaxed structure and ground state", "method": {"name": "PBE", "program": "VASP 6.6.1", "in_general": "The crystal is relaxed with density functional theory in VASP, a plane-wave PAW code, using PBE, a GGA functional, with spin. DFT starts from a learned potential's guess (PET-MAD or PET-OMat) where that lies near the starting structure, and from the starting structure too where the guess goes far. A few collinear magnetic orders are tried wherever a moment survives, and the relaxation keeps the starting symmetry unless such an order lowers it. All this is at 0 K, for perfectly ordered crystals, without zero-point energy, spin–orbit coupling, a Hubbard U or long-range dispersion forces. VASP gives the energies, forces and stresses, and our own optimiser moves the atoms and the cell, with the stress corrected for the finite cutoff.", "caveats": ["Spin–orbit coupling, which is left out, may narrow this gap. In our tests on 186 insulators with lead, pooled over methods from PBE and r²SCAN to hybrids and G₀W₀, it took 0.3 eV off the gap in the median, and up to 1.4.", "Two forms have this group. This is the black perovskite, and the yellow form is calculated apart."]}, "structure": {"cell": {"a": 9.117, "b": 12.649, "c": 8.725}, "sites": [["Cs", "4c", 0.0713, 0.25, 0.4767], ["Pb", "4a", 0, 0, 0], ["I", "4c", 0.4896, 0.25, 0.5801], ["I", "8d", 0.2014, 0.5401, 0.6975]], "relaxed_in": "PBE", "starting_structure": "a measured one from the Crystallography Open Database", "before_relaxation": {"space_group": "Pnma", "cell": {"a": 8.864, "b": 12.484, "c": 8.578}, "sites": [["Cs", "4c", 0.0616, 0.25, 0.4799], ["Pb", "4a", 0, 0, 0], ["I", "4c", 0.497, 0.25, 0.5646], ["I", "8d", 0.1987, 0.5327, 0.6955]]}}, "values": {"volume_Å3_per_atom": 50.31, "density_g_per_cm3": 4.76, "formation_energy_eV_per_atom": -1.039, "band_gap_eV": 1.82, "least_direct_gap_eV": 1.82, "magnetic_order": "none"}, "measured": ["Measured at 295 K: a = 8.864 Å, b = 12.484 Å and c = 8.578 Å (Straus et al., Journal of the American Chemical Society, 2019; COD 4127359). The relaxed volume is 6.0% larger. In the measured cell, the relaxed fractional coordinates put every atom within 0.15 Å of its measured place."], "notes_on_the_results": {"notes": ["Relaxed CsPbI₃: space group Pnma, 20 atoms in the primitive cell, 50.31 Å³ per atom, 4.76 g/cm³", "Neighbours: Cs has 8 I at 3.92 to 4.31 Å [1 more I at 4.92 Å]. Pb has 6 I (2 at 3.24, 2 at 3.25 and 2 at 3.26 Å) [PbI₆ octahedron]. I1 has 2 Pb at 3.24 Å (155° apart) and 2 Cs at 3.92 and 3.94 Å. I2 has 2 Pb at 3.25 and 3.26 Å (151° apart) and 3 Cs (1 at 3.94, 1 at 4.16 and 1 at 4.31 Å).", "DFT ends in this structure both from the starting structure and from a learned potential's guess.", "Formation energy: −1.039 eV per atom, from bcc Cs (space group Im-3m), fcc Pb (space group Fm-3m) and solid I₂ (space group Cmce).", "Magnetism: no moments survive from a start with parallel spins.", "Band gap (PBE): 1.82 eV, direct, at Γ. Spin–orbit coupling, which is left out, may narrow this gap. In our tests on 186 insulators with lead, pooled over methods from PBE and r²SCAN to hybrids and G₀W₀, it took 0.3 eV off the gap in the median, and up to 1.4."]}, "run_times": {"this_calculation": ["VASP, PBE single point, 2 runs (20 atoms, 8 k-points, spin-polarised, light settings): 2.4 to 2.6 min each on 32 vCPUs (AMD EPYC).", "The learned potential PET-OMat, finite-difference Hessian to precondition DFT's relaxation, 3 runs (20 atoms): 8 s each on 4 vCPUs (Intel Xeon), summing to 24 s.", "VASP, PBE relaxation, 3 runs (20 atoms): from 3.3 min (4 k-points, 5 steps) to 5.9 min (8 k-points, 5 steps) on 32 vCPUs (AMD EPYC), summing to 15 min.", "VASP, PBE single point with band energies (20 atoms, 12 k-points, bands at 51 k-points): 5.8 min on 32 vCPUs (AMD EPYC).", "Together these used 14 vCPU-hours."]}}